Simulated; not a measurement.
{"what": "Modifying a surface, as before an etch: added HCl, on α-quartz SiO₂(10-10) with 7.6 vicinal silanols per nm²", "coverage": "4 HCl molecules in the cell, which is 3.1 per nm², or 4/5 for each (1×1) cell of the unreconstructed face", "series": "The coverage changes, through 1, 2, 4, 6 and 8 in the cell.", "method": "Plane-wave PAW DFT in our DFT code, with a smooth cutoff centred on 570 eV, a Γ-centred 2×2 mesh, a dipole correction, and Gaussian smearing of 0.02 eV, extrapolated to zero. Slabs and gases were relaxed in r²SCAN+rVV10. RPBE, rev-vdW-DF2 and HSE06 are single points on the r²SCAN+rVV10 structures and lattice, and of those only rev-vdW-DF2 has dispersion. The cell keeps the untreated lattice, so a modified layer can be strained. Energies have no zero-point, thermal or spin–orbit terms, and none is a barrier. Each slab's energy had a search for lower electronic states, spin-polarised ones included (a lighter one in HSE06). Each gas is the lowest of a few shapes, in each functional's own lowest spin, which needn't be the measured ground state.", "starting_surface": "H₂₀O₇₀Si₃₀, over 130.8 Å². The slab was cut from the bulk crystal, with six planes of Si. Its lowest layers are held at the bulk's places, and their cut bonds are capped with OH. Its top was annealed with the learned potential PET-MAD-S 1.6, and r²SCAN+rVV10 then chose among several forms.", "search": "Basin hopping with short anneals, on the learned potentials PET-MAD-XS and PET-MAD-S (1.6), which have no spin, tried 5,571 structures, with the added atoms on the surface, in its bonds and beneath it. The lowest structures with other added elements were also tried here, first on a learned potential. The surface's own atoms could move, but none was added or lost. A structure didn't count if a molecule had come off (but for a hydride that hydrogen bonds hold), if two like added atoms had bonded, if one lay among the held atoms, or if it stood over 6 Å above the starting top. DFT calculated 16 of them and relaxed 14, with PET-MAD-S choosing the optimiser's steps. The lowest in this cell needn't be the real surface's form, nor one that it can reach.", "known_errors": "This surface's values haven't been checked against measurements. On elemental metals, r²SCAN+rVV10 overbound 14 measured adatoms by a mean 12% of their bonds (0.41 eV), and RPBE erred by 5%. Against nine measured enthalpies of reactions among main-group gases, the bare electronic energies were off by a mean 2% (0.16 eV) in r²SCAN+rVV10, 8% in RPBE, 5% in rev-vdW-DF2 and 2% in HSE06. Against four of tungsten's fluorides, which also lack spin–orbit coupling, r²SCAN+rVV10 overbound by a mean 7% (0.9 eV). Removal energies haven't been checked against measurements, and aren't etch rates. They can jump by several eV between coverages, with how well the hole heals. Of about 1,600 whose remaining atoms another calculation also reached, a fifth were over 10% lower with the rest in its lowest known form. RPBE's removal energies can be far below the others'. In one test each on Si, TiN and HfO₂, relaxing the slabs in RPBE at its own volume raised them by 1, 5 and 19% (up to 0.65 eV), which closed under a fifth of that difference. A second search, twice as hard and from another seed, ended over 0.05 eV a cell above or below the first in 3 of 78 plain overlayers, and in 33 of 76 rebuilt layers. Those 33 differed by a median 3% of the mean reaction energy (0.04 eV), and four by over 10%. On the same structures and one k-point, VASP differed from our DFT code by a mean 0.7% in both 173 reaction energies (0.01 eV) and 100 removal energies (0.03 eV).", "lowest_structure_in_r²SCAN+rVV10": "The added atoms lie on the surface, and break none of its back bonds. Still whole: 4 of the 4 HCl.", "reaction_energies_eV (negative is downhill)": [{"reaction": "HCl(g) → HCl(surface, split or whole)", "mean_from_the_starting_surface": {"r²SCAN+rVV10": -0.46, "RPBE": 0.0, "rev-vdW-DF2": -0.4, "HSE06": -0.2}, "methods_on_its_sign": "too near zero to tell", "mean_from_2_to_4_in_the_cell": {"r²SCAN+rVV10": -0.48, "RPBE": 0.02, "rev-vdW-DF2": -0.42, "HSE06": -0.2}}], "taking_off_an_atom": {"about": "The energy to take one atom of the surface into the gas, alone or with ligands from within 5 Å. PET-MAD-S ranked up to 12 unlike atoms that have enough within that reach, mostly with only their own and the nearest others, and DFT relaxed what the easiest of those left behind. That had no further search, so each value is an upper bound on its reaction's energy in this cell. A lone atom was taken from a modified site. Bonds and moves are net changes, since a like atom can drop into the hole. Only these products were tried.", "from_this_surface": [{"leaves_as": "H₂O(g)", "its_unpaired_electrons_in_r²SCAN+rVV10": 0, "energy_eV": {"r²SCAN+rVV10": 0.99, "RPBE": 0.61, "rev-vdW-DF2": 0.93, "HSE06": 0.8}, "methods_on_the_sign": "they agree", "bonds_cut": {"Si–O": 1, "Cl–H": 1}, "net_bonds_gained_by_the_rest": {"Si–Cl": 1}, "its_ligands": "It had 1 of its 2 ligands, and took 1 from other atoms.", "atoms_tried": 12, "largest_move_of_the_rest_Å": 3.59}]}, "the_modified_layer": {"about": "All in r²SCAN+rVV10, as means over each group. For the surface's own atoms, two numbers are the values before and after the modification. Bonds are judged by distance. A back bond joins two of the starting surface's atoms, other than H and terminal groups, and counts as broken once it's 25% longer or another atom has gone into it. ICOHP (more negative for a stronger covalent bond, and not a bond energy) and the bond order ICOBI come from our DFT code's own, still provisional projection, and compare only between bonds of the same elements. Bader's charges are left out where their basins are in doubt. Löwdin's depend on the projection, and show only trends.", "added_atoms": [{"atoms": "4 Cl, bonded to 1 H", "height_over_those_Å": 0.92, "Bader_charge_e": -0.45, "Löwdin_charge_e": -0.25, "Cl–H": {"length_Å": 1.336, "ICOHP_eV": -7.35, "ICOBI": 0.78}}, {"atoms": "4 H, bonded to 1 Cl", "height_over_those_Å": -0.92, "Bader_charge_e": 0.43, "Löwdin_charge_e": 0.27, "H–Cl": {"length_Å": 1.336, "ICOHP_eV": -7.35, "ICOBI": 0.78}}], "lowest_and_highest_added_atom_over_the_starting_top_Å": [0.74, 1.85], "mean_distance_to_the_nearest_like_added_atom_Å": {"H": 4.62, "Cl": 4.69}, "broken_back_bonds_in_the_cell": 0, "held_by_hydrogen_bonds_alone": {"HCl": 4}}, "levels_eV": {"about": "The edges are the highest filled and lowest empty levels on the mesh, from the vacuum over the top face. The whole slab's are often states of its untreated back, so the upper half's take only levels with a third or more of their weight above about the starting slab's middle, and can jump by 1 eV or more as a level crosses that share. They are a thin slab's, which may be surface states, and aren't the bulk's ionisation energy or electron affinity.", "edges": {"r²SCAN+rVV10": {"before": {"whole_slab": [-8.49, -2.05], "upper_half": [-8.49, -2.05]}, "after": {"whole_slab": [-8.4, -2.15], "upper_half": [-8.4, -1.63]}}, "HSE06": {"before": {"whole_slab": [-9.4, -1.85], "upper_half": [-9.4, -1.43]}, "after": {"whole_slab": [-9.1, -1.97], "upper_half": [-9.1, -1.49]}}}, "rise_of_the_vacuum_level_over_the_held_atoms'_potential": {"r²SCAN+rVV10": 0.15, "RPBE": 0.18, "rev-vdW-DF2": 0.13, "HSE06": 0.14}}, "other_structures": {"others_that_r²SCAN+rVV10_relaxed_to_within_0.01_to_0.2_eV_a_cell": 4, "some_with_other_sites_or_bonds (which needn't be the next lowest)": [{"r²SCAN+rVV10_energy_above_this_one_eV_a_cell": 0.41, "added_atoms": "3 H bonded to 1 O; 2 Cl bonded to 1 Si; 1 Cl bonded to 1 H; 1 Cl held by hydrogen bonds alone; 1 H bonded to 1 Cl. Broken bonds of the surface's own: 1."}]}, "structure": {"about": "Relaxed in r²SCAN+rVV10, in Cartesian Å, and without its 65 deepest atoms.", "cell": [[11.121, 0.0, 0.0], [0.937, 11.766, 0.0], [0.0, 0.0, 29.0]], "added": ["Cl 10.34 9.66 12.87", "Cl 3.58 8.09 12.76", "Cl 5.22 1.01 12.76", "Cl 0.95 3.05 12.66", "H 4.17 7.29 11.89", "H 5.79 0.21 11.87", "H 11.10 9.22 11.86", "H 1.69 2.37 11.75"], "others": ["H 1.28 5.61 11.80", "H 3.91 10.31 11.78", "H 5.56 3.23 11.78", "H 8.84 8.60 11.65", "H 10.56 1.58 11.63", "O 9.83 1.34 11.03", "O 8.14 8.43 10.99", "O 1.45 6.09 10.98", "O 5.65 3.76 10.97", "O 4.02 10.82 10.97", "H 5.18 5.42 10.83", "H 2.66 0.68 10.79", "H 1.01 7.71 10.75", "H 7.63 10.10 10.74", "H 9.26 3.03 10.72", "O 4.91 6.35 10.66", "O 7.43 11.05 10.61", "O 2.34 1.60 10.59", "O 9.05 3.97 10.58", "O 11.81 8.62 10.58", "O 0.98 11.08 9.85", "O 9.51 6.40 9.83", "O 6.91 1.69 9.81", "O 5.25 8.76 9.81", "O 2.64 4.02 9.79", "Si 10.11 0.52 9.65", "Si 8.45 7.60 9.63", "Si 1.57 5.22 9.61", "Si 5.87 2.90 9.60", "Si 4.20 9.96 9.60", "Si 9.69 4.85 9.40", "Si 5.47 7.21 9.39", "Si 7.12 0.15 9.38", "Si 1.22 9.56 9.36", "Si 2.90 2.49 9.34", "O 11.28 4.59 9.17", "O 9.64 11.67 9.16", "O 7.04 6.98 9.11", "O 2.80 9.33 9.09", "O 4.47 2.26 9.08", "O 10.68 1.56 8.54", "O 9.01 8.64 8.53", "O 4.75 11.02 8.52", "O 6.41 3.96 8.52", "O 2.11 6.28 8.51", "O 4.66 6.87 8.03", "O 11.55 9.26 7.99", "O 7.30 11.60 7.99", "O 2.09 2.17 7.98", "O 8.95 4.58 7.98", "Si 3.28 6.35 7.40", "Si 0.69 1.63 7.39", "Si 10.15 8.70 7.39", "Si 5.90 11.06 7.39", "Si 7.56 4.01 7.39"]}, "beyond_DFT": {"method": "The RPA is exact exchange and the random-phase approximation's correlation on PBEsol's orbitals, in our DFT code, as single points without spin on the r²SCAN+rVV10 structures, and rSE adds renormalised single excitations. The slabs have one shifted k-point, or 2×2 where that needed a large correction, and 10 Å or more of vacuum, and the response a cutoff of 200 eV, with our DFT code's own corrections for the mesh and that cutoff. A 2×2 mesh moved three such energies by at most 2%, and six with large corrections by 1 to 22% (about 0.02 eV at most). 400 eV moved three on Si(100) by about 1%. These values haven't been checked against measurements.", "k_mesh": "1×1", "reaction": "HCl(g) → HCl(surface, split or whole)", "mean_from_the_starting_surface_eV": {"RPA": -0.27, "RPA+rSE": -0.36}}, "run_times": ["r²SCAN+rVV10 relaxation of the starting surface in our DFT code, with other functionals' single points (120 atoms): 678 s on 16 vCPUs (Intel Xeon).", "r²SCAN+rVV10 relaxations of a gas in our DFT code, with other functionals' single points, 2 runs (2 to 3 atoms): 291 to 800 s each on 8 vCPUs (AMD EPYC).", "r²SCAN+rVV10 relaxations with the treatment undone, in our DFT code (120 atoms): 197 s on 16 vCPUs (Intel Xeon 6975P-C).", "HSE06 single points in our DFT code, from r²SCAN+rVV10's states, 2 runs (120 to 128 atoms): 42 to 50 s each on one H100.", "basin hopping on the learned potentials PET-MAD-XS and PET-MAD-S (1.6), 2 runs (128 atoms): 2,177 to 3,387 s each on 16 vCPUs (AMD EPYC).", "r²SCAN+rVV10 relaxations of a coverage's candidates in our DFT code, with other functionals' single points (128 atoms): 3,949 s on 16 vCPUs (Intel Xeon 6975P-C).", "relaxations with a learned potential, and not DFT (128 atoms): 2 s on one shared H100.", "r²SCAN+rVV10 relaxations of the surfaces that products leave behind, in our DFT code, with other functionals' single points (125 atoms): 2,115 s on 16 vCPUs (Intel Xeon).", "the RPA on PBEsol's orbitals, in our DFT code, 3 runs (2 to 128 atoms): 12 to 54 s each on one H100."]}